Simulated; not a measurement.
{"formula": "Hg3CdS4", "space_group": "I-42m", "property": "point defect", "of": {"defect": "Ho on Hg's site", "site": ["Hg", "4d", 0, 0.5, 0.25]}, "method": {"name": "HSE06 supercell at one k-point, with the atoms held where r²SCAN+rVV10 left them after a search in PBEsol, and corrected for its size, with the 4f electrons of Ho held in the core, as many as Ho³⁺ has", "program": "VASP 6.6.1, with our DFT code for the band gap and the permittivities, and pydefect 0.10.1 for the correction", "known_error": "This sort of defect wasn't checked systematically, but donors' levels deeper than 0.1 eV were 0.3 eV from measured ones on average, and anion vacancies' 0.5 eV; any level at which the 4f shell of Ho gains or loses an electron is missing, and so is any charge that needs one."}, "notes": ["A shallow level's depth isn't the hybrid's own, since the model takes its mass and permittivity from the study in r²SCAN.", "The remaining notes are on the crystal's structure and ground state.", "The ground state's two gaps alone don't show whether spin–orbit coupling has inverted the bands."], "caution": "Some of these results are doubtful; see the notes after them.", "values": {"host_band_gap_eV": 0.82, "stable_charges": [1, 0], "transition_levels": [{"charges": "+1/0", "above_valence_band_eV": 0.82, "below_conduction_band_eV": 0.0, "kind": "shallow donor"}]}, "structure": {"cell": {"a": 5.883, "c": 11.767}, "sites": [["Hg", "2a", 0, 0, 0], ["Hg", "4d", 0, 0.5, 0.25], ["Cd", "2b", 0, 0, 0.5], ["S", "8i", 0.2484, 0.2484, 0.3758]], "relaxed_in": "r²SCAN+rVV10", "starting_structure": "a calculated one from the Alexandria database"}, "ground_state": {"method": "r²SCAN+rVV10", "program": "our DFT code", "energy_above_hull_meV_per_atom": 35, "magnetic_order": "none"}, "notes_on_the_results": {"notes": ["Charges from +1 to −1 were calculated, in a supercell of 48 atoms whose images lie 11.0 Å apart. There, at one mean-value k-point, away from Γ, VASP relaxed nine defect structures with PBEsol, and then, with r²SCAN+rVV10, the best at each charge that the defect held. A relaxation stops, often at its first step in the second functional, once it is predicted to gain under 4 meV more in the first or 8 meV in the second, and that gain is counted. One that runs out of steps may have up to 50 meV left. The size correction (after Kumagai and Oba) uses a static permittivity of 18.3 to 18.4 by axis, from our DFT code's perturbation theory with r²SCAN. That functional gives this crystal a direct gap of only 0.24 eV, so the permittivity is a rough one, from a coarse k-mesh that avoids the points of high symmetry. Of two sites it is on the one that is lowest at a charge of +1, by 0.01 eV in PBEsol. Its other charges were started only there, and on another site its levels may differ.", "VASP then ran HSE06 on two of the defect's structures and on the perfect cell, with the atoms held. Those are the states that were stable in r²SCAN or might become so, and the hybrid hasn't tested any other charge. The valence-band top is the perfect cell's highest level, moved by r²SCAN's step from its k-point to the true top, and the gap of 0.8 eV is HSE06's by our DFT code. These values leave out spin–orbit coupling, which narrows the ground state's gap by 0.05 eV.", "As the Fermi level rises through the gap, the defect's charge goes from +1 to 0. (+1/0) is shallow: no deeper state of its electron was found, and a hydrogen-like model with a calculated band mass of 0.07 free-electron masses binds it by under 0.01 eV. No negative state was found to be stable in the gap.", "Counting from the valence-band top, the study from r²SCAN+rVV10's energies, in the same gap, has (+1/0) shallow, under 0.01 eV from the conduction-band bottom by a hydrogen-like model.", "At a charge of +1, it has 4 S at 2.59 Å, where Hg had 4 S at 2.55 Å.", "In HSE06 some of the charge is in a band at a charge of 0, so that state is left out.", "The 4f electrons of Ho are held in the core, so any band edge, level or trapping that they would bring is left out. At a charge of −1 the extra electrons spread widely from each of the search's usual starting structures that settled in PBEsol, whose conduction band lies too low. So three distorted starting structures were relaxed again at a k-point where that band lies 0.45 eV higher. The lowest structure that kept those electrons localised was relaxed in r²SCAN+rVV10 at the usual k-point, and kept them there too.", "These further numbers aren't settled. A state at a charge of 0 isn't counted, since some of the charge is in a band. If it is counted, then by HSE06's own states, at +1 and 0, (+1/0) lies 1.18 eV inside the conduction band. The energy of so spread an electron depends on the cell. At its one k-point, the perfect crystal's lowest empty level lies 1.40 eV above the conduction-band bottom, and the electron gains up to 0.11 eV by exchange with itself.", "With so narrow a gap in r²SCAN the bands are far from parabolic, so the band mass is rough, and so is a shallow level's depth. Only the nearest neighbours are listed, so longer bonds may be left out.", "The remaining notes are on the crystal's structure and ground state.", "In r²SCAN+rVV10, a gap as narrow as this crystal's is often half the real one, or less."]}, "run_times": {"this_property": ["Our DFT code, r²SCAN single point, 2 runs (8 atoms): 7 s (200 k-points) and 10 s (75 k-points) on 4 vCPUs.", "Our DFT code, r²SCAN single point with band energies, 3 runs (8 atoms): from 7 s (147 k-points, bands at 3 k-points) to 22 s (147 k-points, bands at 70 k-points) on 4 vCPUs, summing to 37 s.", "Our DFT code, HSE06 single point (8 atoms, 75 k-points): 35 s on 16 vCPUs (AMD EPYC).", "Our DFT code, HSE06 single point with band energies (8 atoms, 75 k-points, bands at 3 k-points): 58 s on 16 vCPUs (AMD EPYC).", "Our DFT code, r²SCAN DFPT permittivity and Born charges with their ground state (8 atoms, 75 k-points): 9.1 min on 4 vCPUs (AMD EPYC).", "Our DFT code, r²SCAN DFPT Γ-point phonons with their ground state (8 atoms, 75 k-points): 7.1 min on 16 vCPUs (AMD EPYC).", "pydefect, finite-size charge corrections, 10 runs: 2 to 3 s each on 4 vCPUs, summing to 23 s.", "Its runs, timed or not, include those on the perfect crystal, and the semilocal search for the defect's structures."]}}